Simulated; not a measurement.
{"series": "Er on C's site in 4H-SiC, at each charge, as a scatterer of heat", "what_changes": "the charge", "about": "These values are gathered from the members' own records, and the series may have further members that aren't given here. A pair of members is compared in the methods that have both. The methods disagree on it if two put it in opposite orders, each by more than any stated margin, and it's otherwise too close to tell if one is within that margin. Signs are counted likewise. A percentage is null where the mean size is within the margin. Agreement between methods doesn't show that they're right.", "quantities": [{"quantity": "the thermal resistivity that 1e20 defects per cm³ add at 300 K, in m K/kW", "methods_and_checks": ["Each value is from VASP's force constants in that method, our T-matrix for one defect, and phono3py's Boltzmann equation, with our own sum over the three lowest branches. HSE06 and PBEsol take part of their force constants from r²SCAN, so the three aren't independent. Scattering by free carriers is left out, and for dopants that give them the measured added resistivity is typically four times r²SCAN's. For other impurities r²SCAN's is typically off by a factor of 1.6, either way. Both missed our pass mark of 1.5. Defects nearly always lower the conductivity, so the tally of signs says little here."], "members": [{"member": "a charge of +3", "note": "It's at 2a (0, 0, 0.1874). In r²SCAN the guest has moved 1.0 Å off the site of the C that it replaces, so it isn't a plain substitution, and is more like an interstitial beside a vacancy.", "r²SCAN": 9.28, "HSE06": 8.97, "PBEsol": 9.99}, {"member": "a charge of +2", "note": "It's at 2a (0, 0, 0.1874). In r²SCAN the guest has moved 1.0 Å off the site of the C that it replaces, so it isn't a plain substitution.", "r²SCAN": 9.8, "HSE06": 9.65, "PBEsol": 10.6}], "agreement": {"all methods": {"on_each_member's_sign": {"agree": 2, "disagree": 0}, "on_each_pair's_order": {"agree": 1, "disagree": 0}}, "HSE06 against r²SCAN": {"on_each_member's_sign": {"agree": 2, "disagree": 0}, "on_each_pair's_order": {"agree": 1, "disagree": 0}, "mean_difference": -0.23, "mean_absolute_difference_as_percent_of_the_mean_size": 2.4, "mean_absolute_difference_in_changes_between_members_as_percent_of_their_mean_size": 30.8}, "PBEsol against r²SCAN": {"on_each_member's_sign": {"agree": 2, "disagree": 0}, "on_each_pair's_order": {"agree": 1, "disagree": 0}, "mean_difference": 0.755, "mean_absolute_difference_as_percent_of_the_mean_size": 7.9, "mean_absolute_difference_in_changes_between_members_as_percent_of_their_mean_size": 17.3}}}, {"quantity": "the fall in the conductivity, as a mean over directions, at 300 K with 1e20 defects per cm³, in per cent", "methods_and_checks": ["Each value is from VASP's force constants in that method, our T-matrix for one defect, and phono3py's Boltzmann equation, with our own sum over the three lowest branches. HSE06 and PBEsol take part of their force constants from r²SCAN, so the three aren't independent. Scattering by free carriers is left out, and for dopants that give them the measured added resistivity is typically four times r²SCAN's. For other impurities r²SCAN's is typically off by a factor of 1.6, either way. Both missed our pass mark of 1.5. Defects nearly always lower the conductivity, so the tally of signs says little here."], "members": [{"member": "a charge of +3", "note": "It's at 2a (0, 0, 0.1874). In r²SCAN the guest has moved 1.0 Å off the site of the C that it replaces, so it isn't a plain substitution, and is more like an interstitial beside a vacancy.", "r²SCAN": 79.3, "HSE06": 80.3, "PBEsol": 80.6}, {"member": "a charge of +2", "note": "It's at 2a (0, 0, 0.1874). In r²SCAN the guest has moved 1.0 Å off the site of the C that it replaces, so it isn't a plain substitution.", "r²SCAN": 80.2, "HSE06": 81.4, "PBEsol": 81.5}], "agreement": {"margin": 1.0, "all methods": {"on_each_member's_sign": {"agree": 2, "disagree": 0}, "on_each_pair's_order": {"agree": 0, "disagree": 0, "too_close_to_tell": 1}}, "HSE06 against r²SCAN": {"on_each_member's_sign": {"agree": 2, "disagree": 0}, "on_each_pair's_order": {"agree": 0, "disagree": 0, "too_close_to_tell": 1}, "mean_difference": 1.1, "mean_absolute_difference_as_percent_of_the_mean_size": 1.4, "mean_absolute_difference_in_changes_between_members_as_percent_of_their_mean_size": null}, "PBEsol against r²SCAN": {"on_each_member's_sign": {"agree": 2, "disagree": 0}, "on_each_pair's_order": {"agree": 0, "disagree": 0, "too_close_to_tell": 1}, "mean_difference": 1.3, "mean_absolute_difference_as_percent_of_the_mean_size": 1.6, "mean_absolute_difference_in_changes_between_members_as_percent_of_their_mean_size": null}}}, {"quantity": "the guest's mean stiffness against being moved alone, as a change in per cent from that of the atom that it replaces", "methods_and_checks": ["Each value is from VASP's force constants in that method, our T-matrix for one defect, and phono3py's Boltzmann equation, with our own sum over the three lowest branches. HSE06 and PBEsol take part of their force constants from r²SCAN, so the three aren't independent. Scattering by free carriers is left out, and for dopants that give them the measured added resistivity is typically four times r²SCAN's. For other impurities r²SCAN's is typically off by a factor of 1.6, either way. Both missed our pass mark of 1.5."], "members": [{"member": "a charge of +3", "note": "It's at 2a (0, 0, 0.1874). In r²SCAN the guest has moved 1.0 Å off the site of the C that it replaces, so it isn't a plain substitution, and is more like an interstitial beside a vacancy.", "r²SCAN": -12.0, "HSE06": -12.0, "PBEsol": -17.0}, {"member": "a charge of +2", "note": "It's at 2a (0, 0, 0.1874). In r²SCAN the guest has moved 1.0 Å off the site of the C that it replaces, so it isn't a plain substitution.", "r²SCAN": -10.0, "HSE06": -11.0, "PBEsol": -12.0}], "agreement": {"margin": 2.0, "all methods": {"on_each_member's_sign": {"agree": 2, "disagree": 0}, "on_each_pair's_order": {"agree": 0, "disagree": 0, "too_close_to_tell": 1}}, "HSE06 against r²SCAN": {"on_each_member's_sign": {"agree": 2, "disagree": 0}, "on_each_pair's_order": {"agree": 0, "disagree": 0, "too_close_to_tell": 1}, "mean_difference": -0.5, "mean_absolute_difference_as_percent_of_the_mean_size": 4.5, "mean_absolute_difference_in_changes_between_members_as_percent_of_their_mean_size": null}, "PBEsol against r²SCAN": {"on_each_member's_sign": {"agree": 2, "disagree": 0}, "on_each_pair's_order": {"agree": 0, "disagree": 0, "too_close_to_tell": 1}, "mean_difference": -3.5, "mean_absolute_difference_as_percent_of_the_mean_size": 31.8, "mean_absolute_difference_in_changes_between_members_as_percent_of_their_mean_size": null}}}]}